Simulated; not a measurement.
{"formula": "Na3Ce2NpS6", "space_group": "C2/m", "property": "phonon spectrum", "method": {"name": "harmonic phonons by finite displacements in r²SCAN", "program": "The DFT code for the forces and phonopy 4.13 for the interpolation, with our own scripts for the force constants and sums", "known_error": "Our tests against measurement had no spectrum whose electrons changed their state."}, "notes": ["Wavevectors q are in the reciprocal axes of the conventional cell. After ≡ comes the shortest equivalent one.", "The vibrations are calculated without spin–orbit coupling, which can shift them with such heavy atoms.", "We haven't tested the vibrations of any compound of Np, Pu, Am or Cm against measurement.", "The remaining notes are on the crystal's structure and ground state.", "r²SCAN leaves the 4f electron of trivalent Ce at the Fermi level, which can make an insulator a metal. A partly filled 4f shell has several states in r²SCAN, and a calculation can end in one that is up to 0.1 eV per atom above the lowest.", "A partly filled 5f shell has several states in r²SCAN, and a calculation can end in one that is up to 0.1 eV per atom above the lowest, with another gap and another ranking of the magnetic orders.", "The ground state's moments on neptunium are the spins alone, without the orbital moments that spin–orbit coupling brings. The real moments on neptunium, and their order, may be quite different, or they may vanish.", "r²SCAN puts the filled 5f levels of neptunium too high and the empty ones too low, so the real gap may be much wider than r²SCAN's.", "r²SCAN can choose the wrong magnetic order, or give one to a crystal that really has none."], "caution": "Some of these results are doubtful; see the notes after them.", "structure": {"cell": {"a": 7.186, "b": 12.447, "c": 7.03, "beta": 109.92}, "sites": [["Na", "2a", 0, 0, 0], ["Na", "4g", 0, 0.3334, 0], ["Ce", "4h", 0, 0.1667, 0.5], ["Np", "2d", 0, 0.5, 0.5], ["S", "4i", 0.2482, 0, 0.7334], ["S", "8j", 0.2429, 0.3352, 0.7344]], "relaxed_in": "r²SCAN", "starting_structure": "a calculated one from the Alexandria database"}, "values": {"has_imaginary_modes": null, "highest_frequency_cm-1": null, "mean_frequency_cm-1": null, "zero_point_energy_meV_per_atom": null, "vibrational_entropy_J_per_K_mol_atoms": null, "isochoric_heat_capacity_J_per_K_mol_atoms": null}, "ground_state": {"method": "r²SCAN", "program": "dft", "energy_above_hull_meV_per_atom": 0, "magnetic_order": "ferromagnetic", "kind_of_order_is_decided_in_this_method": false}, "notes_on_the_results": {"notes": ["The spectrum isn't settled, since shifts of the atoms by about 0.003 Å changed the energy or the moments by more than harmonic forces allow.", "So the following numbers, which the forces give all the same, don't count as values. They may be far off, and show neither that the crystal is stable nor that it would distort. They were found by frozen waves at 6 distinct wavevectors, interpolated by phonopy from a superlattice that is at least 14 Å across. The lowest mode is 38 cm⁻¹ at q = (0, 0, 1/2).", "At Γ the optical modes are at 70, 77, 100, 101, 115, 115, 117, 117, 139, 143, 144, 147, 150, 151, 169, 177, 177, 191, 195, 197, 200, 201, 205, 208, 208, 214, 217, 219, 220, 223, 246, 251 and 254 cm⁻¹. That is without the field of a longitudinal wave, with which the highest is 291 cm⁻¹. The whole spectrum's top is 293 cm⁻¹.", "On the zone's boundary, where a wave doubles the cell, the lowest mode at each point is 38 cm⁻¹ at q = (0, 0, 1/2), 52 cm⁻¹ at q = (1/2, 1/2, 1/2), 52 cm⁻¹ at q = (1, 0, 1/2) ≡ (0, 1, 1/2), 53 cm⁻¹ at q = (1/2, 1/2, 0) and 54 cm⁻¹ at q = (1, 0, 0) ≡ (0, 1, 0). The softest has 40% of its kinetic energy on Ce, 40% on Np and 20% on S, and moves the atoms mostly along b.", "The sums over the zone give a mean frequency of 163 cm⁻¹, a zero-point energy of 30.3 meV per atom, and at 298 K an entropy of 34.1 and a heat capacity of 23.5 J/(K·mol of atoms).", "The remaining notes are on the crystal's structure and ground state.", "The magnetic order is undecided, since the states that were compared may fill their orbitals differently."]}, "run_times": {"this_property": ["r²SCAN single point, 38 runs (spin-polarised): from 3.5 min (12 atoms, 192 k-points) to 3.1 h (24 atoms, 96 k-points) on 16 vCPUs (Intel Xeon), summing to 19 h.", "r²SCAN single point, 62 runs (24 atoms, 96 k-points, spin-polarised): 9.5 to 55 min each on 32 vCPUs, summing to 27 h.", "r²SCAN single point, with its SCF unconverged, 35 runs (spin-polarised): from 13 min (12 atoms, 192 k-points) to 1.8 h (24 atoms, 96 k-points) on 16 vCPUs (Intel Xeon), summing to 21 h.", "r²SCAN single point, stopped by an error (24 atoms, 96 k-points, spin-polarised): 17 min on 16 vCPUs (Intel Xeon).", "PBEsol+U single point, 5 runs (12 atoms, spin-polarised): from 24 s (3×3×3 k-mesh, light settings) to 8.8 min (36 k-points) on 4 vCPUs (Intel Xeon), summing to 13 min.", "PBEsol+U search for the lowest filling of the orbitals, 2 runs (12 atoms, spin-polarised, light settings): 14 s (12 k-points) and 59 s (8 k-points) on 4 vCPUs (Intel Xeon).", "PBEsol+U relaxation (12 atoms, 36 k-points, spin-polarised, 6 steps): 86 s on 16 vCPUs (Intel Xeon).", "PBEsol+U single point with band energies, 2 runs (12 atoms, 135 k-points, spin-polarised): 31 s (bands at 17 k-points) and 37 s (bands at 66 k-points) on 16 vCPUs (Intel Xeon).", "PBEsol+U DFPT permittivity and Born charges with their ground state (12 atoms, 60 k-points, 144-point k-mesh for the field's response in a reduced basis, 1,280-point k-mesh for the sum of the electric susceptibility, spin-polarised): 8.8 min on 16 vCPUs (Intel Xeon).", "phonopy, phonon spectrum and thermal properties from given force constants (12 atoms): 5 s on 4 vCPUs (AMD EPYC).", "Together these used 1521 vCPU-hours."]}}